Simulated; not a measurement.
{"formula": "Rb3TlPa2Se6", "space_group": "C2/m", "property": "altermagnetism and spin splitting", "method": {"name": "r²SCAN+rVV10", "program": "dft", "known_error": "Its classing of a given order agreed with a second analysis for all 137 antiferromagnets in our tests, so it is as sure as the calculated order and structure."}, "notes": ["These values belong to the calculated collinear order, which may well not be the real one, and another order would have others.", "The values leave out spin–orbit coupling.", "The remaining notes are on the crystal's structure and ground state.", "Few compounds of Pa have been made, so a missing competing phase is likelier than usual.", "A partly filled 5f shell has several states in r²SCAN, and a calculation can end in one that is up to 0.1 eV per atom above the lowest, with another gap and another ranking of the magnetic orders.", "The moments on protactinium are the spins alone, without the orbital moment, which opposes the spin and is usually as large or larger. The real moments on protactinium, and their order, may be quite different, or they may vanish.", "r²SCAN puts the filled 5f levels of protactinium too high and the empty ones too low, so the real gap may be much wider than r²SCAN's.", "With spin–orbit coupling a gap in r²SCAN+rVV10 is usually too narrow, so it needn't be nearer the real one than the gap without.", "r²SCAN+rVV10 can choose the wrong magnetic order, or give one to a crystal that really has none."], "caution": "The crystal's structure or ground state is in some doubt; see the notes after the results.", "values": {"is_altermagnet": false, "largest_spin_moment_within_a_sphere_μB": 0.95}, "structure": {"cell": {"a": 19.959, "b": 4.343, "c": 9.466, "beta": 105.16}, "sites": [["Rb", "2a", 0, 0, 0], ["Rb", "4i", 0.3488, 0, 0.6621], ["Tl", "2c", 0, 0, 0.5], ["Pa", "4i", 0.3321, 0, 0.167], ["Se", "4i", 0.1744, 0, 0.6366], ["Se", "4i", 0.1784, 0, 0.0521], ["Se", "4i", 0.4726, 0, 0.2407]], "relaxed_in": "r²SCAN+rVV10", "starting_structure": "a calculated one from the Alexandria database"}, "ground_state": {"method": "r²SCAN+rVV10", "program": "dft", "energy_above_hull_meV_per_atom": 22, "magnetic_order": "antiferromagnetic"}, "notes_on_the_results": {"notes": ["In the calculated order, spins are opposed in all of the Pa–Pa pairs at 4.34 Å and in half at 4.48 Å. The real crystal's pattern can be another.", "It isn't an altermagnet, since a translation takes one spin's atoms to the other's, which makes the two spins' bands the same at every k-point. None of the orders that were searched is one.", "The remaining notes are on the crystal's structure and ground state.", "The ground state's band edges weren't searched for again with spin–orbit coupling, so its gap with that may be too wide."]}}